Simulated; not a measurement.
{"formula": "Tl2OsCl4F2", "space_group": "C2/m", "property": "band gap", "method": {"name": "HSE06, without phonons or spin–orbit coupling", "program": "dft", "known_error": "In our one test on a magnet of a 4d or 5d metal HSE06's gap was about 2 eV wider than the measured one, and in 44 magnetic insulators of 3d metals it missed by 0.7 eV on average."}, "notes": ["Whether the gap is direct is judged in the zone of the magnetic cell, which is twice as large as the crystal's primitive cell and folds its bands.", "Spin–orbit coupling, which is left out, may change this gap.", "The remaining notes are on the crystal's structure and ground state.", "The magnetic orders were compared without spin–orbit coupling, which is strong on Os, and can change which is lowest.", "r²SCAN+rVV10 can choose the wrong magnetic order, or give one to a crystal that really has none."], "structure": {"cell": {"a": 10.909, "b": 6.875, "c": 5.483, "beta": 99.59}, "sites": [["Tl", "4i", 0.3354, 0, 0.6939], ["Os", "2a", 0, 0, 0], ["Cl", "8j", 0.0988, 0.2436, 0.8041], ["F", "4i", 0.1377, 0, 0.2656]], "relaxed_in": "r²SCAN+rVV10", "starting_structure": "a calculated one from the Alexandria database"}, "values": {"band_gap_eV": 2.07, "gap_type": "indirect", "least_direct_gap_eV": 2.11, "band_gap_with_spin_orbit_eV": null}, "ground_state": {"method": "r²SCAN+rVV10", "program": "dft", "energy_above_hull_meV_per_atom": 9, "band_gap_eV": 0.94, "band_gap_with_spin_orbit_eV": 0.81, "magnetic_order": "antiferromagnetic"}, "notes_on_the_results": {"notes": ["HSE06 with spin–orbit coupling isn't set up here for magnets. The change that the coupling makes in r²SCAN+rVV10 would leave a gap of 1.94 eV, but what it does to this partly filled shell there needn't hold in HSE06."]}, "run_times": {"this_property": ["HSE06 single point with band energies (18 atoms, 18 k-points, bands at 7 k-points, spin-polarised): 88 s on 16 vCPUs (Intel Xeon)."]}}